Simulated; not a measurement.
{"formula": "YCuTe2", "space_group": "P3m1", "property": "piezoelectric response", "method": {"name": "r²SCAN+rVV10, from the Berry phases and stresses of strained cells, the Born charges and the vibrations at Γ, at 0 K, with the response to a field in r²SCAN", "program": "dft", "known_error": "In our tests of r²SCAN on three crystals like wurtzite, d₃₃ was 2 to 20% from the measured one, and a soft crystal's coefficients, or those whose electrons' and atoms' parts largely cancel, can be much further off."}, "notes": ["The coefficients are the independent ones of one domain, in Voigt's notation, with x along a and y in the plane of a and b. e is for a held strain, and d for a free crystal. Both change sign in the inverted crystal.", "The values leave out spin–orbit coupling.", "The remaining notes are on the crystal's structure and ground state.", "r²SCAN+rVV10 puts Cu's and Ag's filled d levels too high, so such a compound's gap is typically 0.6 to 1.1 eV too narrow, and can close.", "With spin–orbit coupling a gap in r²SCAN+rVV10 is usually too narrow, so it needn't be nearer the real one than the gap without."], "caution": "The crystal's structure or ground state is in some doubt; see the notes after the results.", "values": {"largest_longitudinal_e_C_per_m2": 0.3, "largest_longitudinal_d_pC_per_N": 3.9, "largest_shear_d_pC_per_N": 8.0, "size_of_hydrostatic_d_pC_per_N": 2.8, "largest_longitudinal_g_mV_m_per_N": 28.0, "largest_thickness_coupling_k2_percent": 0.7, "largest_shear_thickness_coupling_k2_percent": 0.9, "largest_clamped_film_e31f_C_per_m2": 0.14, "largest_harvesting_figure_GPa": 0.14, "e_C_per_m2": {"e15": -0.19, "e22": 0.08, "e31": -0.1, "e33": -0.27}, "d_pC_per_N": {"d15": -8.0, "d22": 0.3, "d31": 0.0, "d33": -2.8}, "elastic_constants_GPa": {"C11": 101, "C12": 39.3, "C13": 35.2, "C33": 96.5, "C44": 23.4, "C14": 8.4}}, "structure": {"cell": {"a": 4.323, "c": 6.856}, "sites": [["Y", "1a", 0, 0, 0], ["Cu", "1b", "1/3", "2/3", 0.3732], ["Te", "1b", "1/3", "2/3", 0.7523], ["Te", "1c", "2/3", "1/3", 0.2771]], "relaxed_in": "r²SCAN+rVV10", "starting_structure": "a calculated one from the Open Quantum Materials Database"}, "ground_state": {"method": "r²SCAN+rVV10", "program": "dft", "energy_above_hull_meV_per_atom": 29, "magnetic_order": "none"}, "notes_on_the_results": {"notes": ["The longitudinal e is largest in size along (x, y, z) = (0.00, −0.66, 0.75), at −0.30 C/m². Of that, −0.07 comes from the electrons with the atoms held, and −0.23 from the atoms' shifts, to which the vibration at 134 cm⁻¹ (64% Y and 33% Te, by kinetic energy) gives −0.35.", "A plate's most nearly longitudinal thickness vibration has a coupling k² of up to 0.7%, with the plate's normal along (x, y, z) = (0.00, −0.49, 0.87). Along it, the static permittivity with the cell held is 14.6, and the stiffness against stretching is 95 GPa. A shear thickness vibration's k² is up to 0.9%, with the normal along (x, y, z) = (0.00, 0.99, 0.11). Its motion is along (x, y, z) = (0.00, 0.03, 1.00), with an e of 0.19 C/m² in size and a stiffness at zero field of 24.2 GPa. The static permittivity along that normal is 18.1.", "In a film that its substrate holds in the plane, the transverse coefficient e₃₁,f, which is the charge on its faces for a stretch in the plane, is up to 0.14 C/m² in size, with the film's normal along (x, y, z) = (0.00, 0.79, 0.62). With that normal, e₃₁,f is +0.14 C/m² for a stretch along (x, y, z) = (0.00, −0.62, 0.79), against −0.01 for one across that. Of the +0.14, −0.21 comes from the electrons with the atoms held, and +0.35 from the atoms' shifts, to which the vibration at 134 cm⁻¹ (64% Y and 33% Te, by kinetic energy) gives +0.53. The harvesting figure e₃₁,f²/ε is up to 0.14 GPa, with the normal along (x, y, z) = (0.00, 0.76, 0.65), where the film's relative permittivity is 16.3.", "In size, the largest longitudinal d is 3.9 pC/N, along (x, y, z) = (0.00, −0.72, 0.70). The largest voltage coefficient g of a plate with electrodes on its faces, which is d over the free crystal's permittivity, both along its normal, is 28.0 mV m/N, along (x, y, z) = (0.00, −0.63, 0.78). The largest shear coefficient of any cut is 8.0 pC/N in size, with the field along any direction normal to c, and the shear in a plane that contains the field. The hydrostatic coefficient, which is the polarisation that an equal pressure on all sides gives, is 2.8 pC/N in size. For a field along the polar axis, in whichever sense gives the larger result, the least of the three principal strain coefficients is 0.0 pC/N. That is no further from zero than its error of 0.8 pC/N, so its sign isn't settled.", "The remaining notes are on the crystal's structure and ground state.", "Another structure of this formula, one from the Materials Project in space group P2/m, lies 7 meV per atom below the crystal."]}, "run_times": {"this_property": ["r²SCAN+rVV10 finite-difference Γ-point phonons with their ground state (4 atoms, 196 k-points): 17 s on 16 vCPUs (AMD EPYC).", "r²SCAN DFPT permittivity and Born charges with their ground state (4 atoms, 196 k-points, 700-point k-mesh for the density and further k-points of its own for the field's response): 65 s on 4 vCPUs (AMD EPYC).", "r²SCAN+rVV10 single point with Berry-phase polarisation, 5 runs (4 atoms, 320 k-points): 10 to 17 s each on 4 vCPUs (AMD EPYC), summing to 74 s.", "Together these used 14 vCPU-minutes."]}}